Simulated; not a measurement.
{"formula": "Rb2NaCu2F7", "space_group": "I4/mmm", "property": "magnetic ground state among collinear orders", "method": {"name": "r²SCAN", "program": "dft", "known_error": "On oxides and halides that come out as metals without a U in our tests, it told rightly whether a magnet has a net moment or is an antiferromagnet in 25 of 44, and gave moments to 32 of 38 that have no magnetic order. Its competing phases and elements may have used any of our builds. Put on one zero, their energies agreed within 0.13 meV per atom in nine of ten, but about one magnetic run in fifty ended in another state."}, "notes": ["The moments are spins alone, and a site's is that within a sphere whose radius is about 0.4 of its atom's shortest bond.", "A label such as F2 counts that element's sites, in the structure's order.", "Without a U, r²SCAN can turn an insulating oxide or halide with moments into a metal.", "r²SCAN can give a metal moments that are too large, or that the real one lacks, and can choose the wrong order."], "caution": "Some of these results are doubtful; see the notes after them.", "values": {"magnetic_order": "antiferromagnetic", "kind_of_order_is_decided_in_this_method": true, "net_moment_μB_per_formula_unit": 0.0, "site_moments_μB": {"Cu": [0.74, -0.74], "F2": [0.05, -0.05], "F3": [0.06, -0.06]}, "list_of_orders": [{"order": "spins opposed in all of the Cu–Cu pairs at 3.84 Å, none at 4.07 Å and none at 7.32 Å", "energy_meV_per_magnetic_atom": -16.9}, {"order": "the ground state's order (spins opposed in all of the Cu–Cu pairs at 3.84 Å, none at 4.07 Å and all at 7.32 Å)", "energy_meV_per_magnetic_atom": -16.9}, {"order": "parallel spins", "energy_meV_per_magnetic_atom": 0}, {"order": "spins opposed in none of the Cu–Cu pairs at 3.84 Å, none at 4.07 Å and all at 7.32 Å", "energy_meV_per_magnetic_atom": 0.0}, {"order": "spins opposed in all of the Cu–Cu pairs at 3.84 Å, all at 4.07 Å and half at 7.32 Å", "energy_meV_per_magnetic_atom": 48}]}, "structure": {"cell": {"a": 4.093, "c": 20.943}, "sites": [["Rb", "4e", 0, 0, 0.1805], ["Na", "2a", 0, 0, 0], ["Cu", "4e", 0, 0, 0.4094], ["F", "2b", 0, 0, 0.5], ["F", "4e", 0, 0, 0.3167], ["F", "8g", 0, 0.5, 0.0861]], "relaxed_in": "r²SCAN", "starting_structure": "a calculated one from the Alexandria database"}, "ground_state": {"method": "r²SCAN", "program": "dft", "energy_above_hull_meV_per_atom": 73}, "notes_on_the_results": {"notes": ["By their coarse meshes of k-points, the list's energies can be several meV off.", "Spins are opposed in all of the Cu–Cu pairs at 3.80 Å and in none at 4.09 Å. The spins form alternating (001) layers, 3.8 to 6.7 Å apart. The pairs that F bridges at over 140° are Cu–F–Cu at 3.80 Å (180°), all opposed; and Cu–F–Cu at 4.09 Å (175°), all parallel.", "This is the lowest state found from nine collinear starts. The list's distances and energies, per Cu, are from rougher runs with fewer k-points, on the structure relaxed from parallel spins. With the two compared states relaxed and with the full k-points, this state lies 21 meV per Cu below parallel spins. The list leaves out further states, from +34 up.", "The Cu ions lie on a symmetry axis and, by a rough count from the net moment, may have their d level partly filled, and no run started from a Jahn–Teller distortion that alternates from ion to ion. So r²SCAN could have missed a gap that needs such a distortion, or an order of the orbitals or charges."]}}